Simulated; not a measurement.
{"formula": "CsGdZnPo3", "space_group": "Cmcm", "property": "altermagnetism and spin splitting", "method": {"name": "r²SCAN+rVV10", "program": "dft", "known_error": "Its classing of a given order agreed with a second analysis for all 137 antiferromagnets in our tests, so it is as sure as the calculated order and structure."}, "notes": ["The values leave out spin–orbit coupling.", "The remaining notes are on the crystal's structure and ground state.", "Nearly all the compounds of Po from which the hull is built are copies of like elements' compounds, so a missing competing phase is likelier than usual.", "The ground state's band edges weren't searched for again with spin–orbit coupling, so its gap with that may be too wide. The ground state's two gaps alone don't show whether spin–orbit coupling has inverted the bands.", "Without spin–orbit coupling, the gap in r²SCAN+rVV10 of a compound of Pb, Bi or Po can be far wider than the real one, as it is in PbTe and Bi₂Te₃.", "With spin–orbit coupling a gap in r²SCAN+rVV10 is usually too narrow, unless the bands are inverted, so it needn't be nearer the real one than the gap without.", "r²SCAN+rVV10 can choose the wrong magnetic order, or give one to a crystal that really has none."], "values": {"is_altermagnet": false, "largest_spin_moment_within_a_sphere_μB": 7.04, "best_other_order_less_best_altermagnet_meV_per_magnetic_atom": -1.0}, "structure": {"cell": {"a": 4.505, "b": 16.981, "c": 11.949}, "sites": [["Cs", "4c", 0, 0.254, 0.25], ["Gd", "4a", 0, 0, 0], ["Zn", "4c", 0, 0.541, 0.25], ["Po", "4c", 0, 0.9393, 0.25], ["Po", "8f", 0, 0.3732, 0.5566]], "relaxed_in": "r²SCAN+rVV10", "starting_structure": "a guess, made by putting other elements into another crystal's structure, with its cell estimated from like compounds, by learned potentials and a fit to DFT's volumes"}, "ground_state": {"method": "r²SCAN+rVV10", "program": "dft", "energy_above_hull_meV_per_atom": 0, "magnetic_order": "antiferromagnetic"}, "notes_on_the_results": {"notes": ["In the calculated order, spins are opposed in all of the Gd–Gd pairs at 4.51 Å and in all at 5.97 Å. The real crystal's pattern can be another.", "It isn't an altermagnet, since a translation takes one spin's atoms to the other's, which makes the two spins' bands the same at every k-point. Of the orders that were searched, the best altermagnet lies 1 meV per Gd higher. That compares the best order of each sort on the structure and k-points of the search's rougher runs, and so leaves out what each gains by relaxing."]}}